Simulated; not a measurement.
{"formula": "CdSe", "space_group": "R3m", "property": "piezoelectric response", "method": {"name": "r²SCAN+rVV10, from the Berry phases and stresses of strained cells, the Born charges and the vibrations at Γ, at 0 K, with the response to a field in r²SCAN", "program": "dft", "known_error": "In our tests of r²SCAN on three crystals like wurtzite, d₃₃ was 2 to 20% from the measured one, and a soft crystal's coefficients, or those whose electrons' and atoms' parts largely cancel, can be much further off."}, "notes": ["The coefficients are the independent ones of one domain, in Voigt's notation, with x along a and y in the plane of a and b. e is for a held strain, and d for a free crystal. Both change sign in the inverted crystal."], "caution": "The crystal's structure or ground state is in some doubt; see the notes after the results.", "values": {"largest_longitudinal_e_C_per_m2": 0.3, "largest_longitudinal_d_pC_per_N": 7.2, "largest_shear_d_pC_per_N": 11.6, "size_of_hydrostatic_d_pC_per_N": 0.3, "largest_longitudinal_g_mV_m_per_N": 79.0, "largest_thickness_coupling_k2_percent": 1.2, "largest_shear_thickness_coupling_k2_percent": 2.9, "largest_clamped_film_e31f_C_per_m2": 0.31, "largest_harvesting_figure_GPa": 1.1, "e_C_per_m2": {"e15": -0.14, "e22": 0.06, "e31": -0.17, "e33": 0.3}, "d_pC_per_N": {"d15": -11.2, "d22": 1.3, "d31": -3.8, "d33": 7.2}, "elastic_constants_GPa": {"C11": 74.4, "C12": 47.1, "C13": 40.2, "C33": 83.3, "C44": 12.1, "C14": 2.1}}, "structure": {"cell": {"a": 4.315, "c": 31.698}, "sites": [["Cd", "3a", 0, 0, 0], ["Cd", "3a", 0, 0, 0.2222], ["Cd", "3a", 0, 0, 0.4445], ["Se", "3a", 0, 0, 0.0835], ["Se", "3a", 0, 0, 0.3056], ["Se", "3a", 0, 0, 0.5279]], "relaxed_in": "r²SCAN+rVV10", "starting_structure": "a calculated one from the Alexandria database"}, "ground_state": {"method": "r²SCAN+rVV10", "program": "dft", "energy_above_hull_meV_per_atom": 0, "magnetic_order": "none"}, "notes_on_the_results": {"notes": ["The longitudinal e is largest in size along c, at +0.30 C/m². Of that, −0.72 comes from the electrons with the atoms held, and +1.02 from the atoms' shifts, which follow the vibration at 166 cm⁻¹ (59% Se and 41% Cd, by kinetic energy).", "A plate's most nearly longitudinal thickness vibration has a coupling k² of up to 1.2%, with the plate's normal along c. Along it, the static permittivity with the cell held is 9.9, and the stiffness against stretching is 83 GPa. A shear thickness vibration's k² is up to 2.9%, with the normal along (x, y, z) = (0.00, −0.54, 0.84). Its motion is along (x, y, z) = (0.00, 0.88, 0.48), with an e of 0.22 C/m² in size and a stiffness at zero field of 18.6 GPa. The static permittivity along that normal is 9.8.", "In a film that its substrate holds in the plane, the transverse coefficient e₃₁,f, which is the charge on its faces for a stretch in the plane, is up to 0.31 C/m² in size, with the film's normal along c. With that normal, e₃₁,f is −0.31 C/m² for any stretch in the plane. Of the −0.31, +0.70 comes from the electrons with the atoms held, and −1.01 from the atoms' shifts, which follow the vibration at 166 cm⁻¹ (59% Se and 41% Cd, by kinetic energy). The harvesting figure e₃₁,f²/ε is up to 1.1 GPa, with the normal along c, where the film's relative permittivity is 10.0.", "In size, the largest longitudinal d is 7.2 pC/N, along c. The largest voltage coefficient g of a plate with electrodes on its faces, which is d over the free crystal's permittivity, both along its normal, is 79.0 mV m/N, along c. The largest shear coefficient of any cut is 11.6 pC/N in size, with the field along (x, y, z) = (0.00, −0.52, 0.86), and the shear in a plane that contains the field. The hydrostatic coefficient, which is the polarisation that an equal pressure on all sides gives, is 0.3 pC/N in size. For a field along the polar axis, in whichever sense gives the larger result, the least of the three principal strain coefficients is −3.8 pC/N.", "The remaining notes are on the crystal's structure and ground state.", "At its size, the gap in r²SCAN+rVV10 is typically 20 to 40% too narrow, by our tests, and can be under half the real one."]}, "run_times": {"this_property": ["r²SCAN+rVV10 finite-difference Γ-point phonons with their ground state (6 atoms, 147 k-points): 40 s on 16 vCPUs (AMD EPYC).", "r²SCAN DFPT permittivity and Born charges with their ground state (6 atoms, 147 k-points, 784-point k-mesh for the density and further k-points of its own for the field's response): 79 s on 16 vCPUs (AMD EPYC).", "r²SCAN+rVV10 single point with Berry-phase polarisation (6 atoms, 8×8×8 k-mesh): 18 s on 4 vCPUs (AMD EPYC).", "r²SCAN+rVV10 single point with Berry-phase polarisation, 4 runs (6 atoms, 8×8×8 k-mesh): 15 to 25 s each on 16 vCPUs (AMD EPYC), summing to 71 s.", "Together these used 52 vCPU-minutes."]}}